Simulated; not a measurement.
{"material": "amorphous Si₇₈B₂₂ oxynitride with 36% N", "nominal_atomic_percent": {"B": 8.46, "N": 22.16, "O": 39.4, "Si": 29.98}, "how_its_cells_were_made": "The learned potential PET-MAD-S 1.6 cooled 6 melts of about 102 atoms (starting temperature 3900 to 4400 K) at 110 to 120 K/ps, with its pressure corrected to DFT's, to 45% of their starting temperature, and then to 300 K in a few ps. VASP, in r²SCAN+rVV10 without spin, then relaxed each glass's atoms and volume at 0 K. Springs kept the hot anions from pairing. So fast a quench leaves more disorder than a real glass has, and the composition may really crystallise or unmix.", "cell": "Number 5 of 6. One cell's values scatter about the glass's.", "atoms_in_the_cell": {"B": 9, "N": 23, "O": 41, "Si": 31}, "structure": {"method": "A learned potential's quench, last relaxed in r²SCAN+rVV10 by our DFT code.", "cubic_cell_side_angstrom": 11.311, "positions_angstrom": {"B": [[7.77, 4.39, 9.12], [3.49, 10.04, 4.74], [10.09, 2.59, 7.78], [0.99, 2.21, 8.88], [6.29, 8.24, 2.11], [2.05, 7.9, 5.39], [6.75, 8.08, 10.88], [5.47, 5.27, 8.24], [9.52, 6.36, 7.84]], "N": [[1.86, 1.08, 2.96], [2.15, 7.04, 6.58], [10.71, 6.23, 7.23], [1.56, 2.47, 5.28], [6.34, 4.12, 8.54], [4.01, 5.19, 8.02], [0.95, 4.86, 5.47], [6.28, 8.74, 0.73], [7.48, 7.94, 2.76], [2.45, 3.86, 2.96], [6.11, 8.93, 9.72], [7.55, 10.63, 3.75], [7.45, 6.89, 10.58], [6.51, 2.56, 0.9], [0.06, 3.25, 2.98], [8.56, 5.35, 8.44], [8.11, 4.17, 10.57], [10.86, 1.96, 8.83], [1.62, 3.27, 8.06], [0.7, 7.7, 4.93], [8.97, 2.03, 4.12], [6.08, 6.62, 8.24], [3.08, 8.65, 4.61]], "O": [[8.71, 2.46, 7.77], [4.63, 4.62, 1.49], [11.02, 7.63, 2.46], [1.96, 6.16, 9.26], [4.79, 10.35, 4.35], [1.48, 9.23, 10.63], [0.43, 10.04, 3.55], [5.9, 3.2, 6.02], [7.16, 5.14, 1.52], [10.32, 8.84, 0.31], [3.96, 1.52, 0.3], [4.04, 1.96, 4.44], [2.69, 8.87, 1.87], [5.38, 0.35, 2.15], [6.48, 1.34, 7.89], [3.93, 10.0, 11.11], [6.1, 0.11, 11.02], [3.72, 8.0, 8.39], [10.76, 10.99, 10.26], [9.13, 2.97, 1.53], [9.6, 8.89, 4.31], [3.21, 7.43, 11.11], [0.53, 6.8, 0.04], [10.64, 3.2, 6.73], [2.34, 5.18, 0.6], [3.33, 3.53, 10.1], [6.38, 1.21, 4.46], [8.79, 1.51, 10.74], [0.86, 10.71, 1.1], [8.81, 0.05, 8.65], [10.53, 0.84, 2.32], [2.7, 11.09, 5.19], [5.95, 3.6, 3.42], [3.12, 6.44, 2.88], [9.47, 6.23, 0.83], [4.21, 2.52, 7.85], [1.57, 2.55, 0.62], [1.83, 1.46, 9.71], [8.19, 0.31, 6.16], [8.81, 7.65, 8.11], [5.07, 8.14, 2.74]], "Si": [[2.53, 1.29, 4.55], [0.58, 11.31, 2.56], [2.91, 6.58, 7.99], [9.92, 2.31, 2.82], [5.92, 11.16, 3.58], [11.13, 8.56, 3.79], [1.99, 6.35, 10.87], [8.03, 0.98, 7.6], [2.72, 2.22, 10.85], [5.79, 2.78, 7.61], [5.25, 7.95, 8.74], [8.1, 0.79, 4.61], [8.09, 5.61, 0.25], [1.48, 2.62, 2.21], [5.49, 1.21, 0.75], [3.25, 3.67, 8.48], [0.53, 6.42, 6.12], [3.15, 5.06, 2.01], [3.5, 8.01, 3.02], [10.62, 7.35, 0.92], [2.79, 8.94, 0.24], [5.53, 9.91, 11.03], [8.2, 9.09, 3.59], [5.48, 2.62, 4.59], [7.71, 6.76, 8.86], [0.91, 3.46, 6.51], [1.18, 3.84, 4.16], [8.17, 2.75, 0.26], [0.14, 9.93, 11.21], [9.82, 0.82, 9.68], [6.06, 3.99, 1.83]]}}, "density": {"method": "The volume that VASP's r²SCAN+rVV10 gave after the learned potential's quench.", "known_error": "It was 4% from the measured density (root mean square) in 45 oxide glasses and dense films.", "g_per_cm3": 2.23}, "thermal_conductivity": {"method": "Calculated by the harmonic theory of Allen and Feldman, in r²SCAN+rVV10 without spin, by our plane-wave PAW DFT code. That relaxed the cell's atoms again at its volume, to 0.003 eV/Å, and found its force constants by perturbation theory, at 500 eV and Γ. They were interpolated to 4×4×4 wavevectors, with the long-ranged forces of the Born charges. A mode's diffusivity sums its couplings to the others by the heat flux, and we gave that sum's delta function a Gaussian's standard deviation of 1.7 meV, which is four spacings of the lower half of the modes. The modes have Bose–Einstein statistics, and the structure is frozen at every temperature. Anharmonicity, the long free paths of sound waves, any electrons' heat and a film's interfaces are left out.", "known_error": "It usually reads low, and it failed its check on films. For about 55 bulk oxide glasses at room temperature, it gave a median 0.8 of the measured value, and 0.65 to 1.1 for eight in ten. About a quarter of those were measured as diffusivities, which we multiplied by our own heat capacities. For 19 oxide and nitride films the median was 0.8 too, but that range was 0.5 to 1.6, and it predicted the changes between one laboratory's films no better than assuming none. In–Zn and In–Ga–Zn oxides read 0.45 to 0.75, and no oxide of Hf or Zr could be checked. Other temperatures are nearly unchecked, and the cold values can be much lower still, as Si₃N₄'s was at 100 K.", "at_300_k_w_per_m_k": 0.907, "along_x_y_and_z_at_300_k_w_per_m_k": [1.04, 0.833, 0.848], "by_temperature_w_per_m_k": {"100 K": 0.397, "150 K": 0.584, "200 K": 0.723, "250 K": 0.827, "300 K": 0.907, "400 K": 1.02, "500 K": 1.09, "600 K": 1.14}}, "dielectric_response": {"method": "Perturbation theory in r²SCAN+rVV10 by our DFT code, on a shifted 2×2×2 mesh, with the ions' part from the harmonic modes at Γ. One soft mode can dominate that part in a cell.", "known_error": "These weren't themselves checked against measurements. In 356 oxide cells both constants were a median 2% above those of a method in VASP, whose static constant erred by about 25% against measured oxides. That one was 1.6 to 1.8 times too high for five of nine films with much La or Zr, and only 0.4 to 0.6 of the four highest measured constants, those of Nb₂O₅, SrTa₂O₆, LaLuO₃ and a bismuth borate.", "electronic_dielectric_constant": 2.57, "static_dielectric_constant": 4.57, "mean_born_charges_e": {"B": 2.06, "N": -2.01, "O": -1.72, "Si": 3.16}}, "run_times": ["r²SCAN+rVV10 relaxation, perturbation theory with a field and Allen–Feldman sums in our DFT code (104 atoms): 454 s on 16 vCPUs (AMD EPYC)."]}